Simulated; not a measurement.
{"formula": "CaYMo2O8", "space_group": "I-4", "property": "piezoelectric response", "method": {"name": "r²SCAN+U (U = 2.7 eV on Mo), from the Berry phases and stresses of strained cells, the Born charges and the vibrations at Γ, at 0 K, with those charges from Berry phases, and with the electronic permittivity in HSE06, in its magnetic order and averaged over that order's domains", "program": "dft", "known_error": "In our tests of r²SCAN on three crystals like wurtzite, d₃₃ was 2 to 20% from the measured one, and a soft crystal's coefficients, or those whose electrons' and atoms' parts largely cancel, can be much further off; none of those tests was on a magnet."}, "notes": ["Perturbation theory here doesn't take r²SCAN with spin, so the electronic permittivity, on which k² and g rest in part, is HSE06's. In our tests HSE06's electronic permittivity was 5% below the measured one in MnO, and 7 to 25% below PBEsol+U's in four oxides.", "The coefficients are the independent ones of one structural domain, in Voigt's notation, with x along a and y in the plane of a and b. e is for a held strain, and d for a free crystal. Both change sign in the inverted crystal.", "The remaining notes are on the crystal's structure and ground state.", "The gap in r²SCAN+U may be too narrow, but a U on Mo or W can also open a gap in a crystal that is really a metal.", "r²SCAN+U can choose the wrong magnetic order, or give one to a crystal that really has none.", "A U can give moments to a compound with one d electron that really has none, as it does the metal SrVO₃, and VO₂, whose ions really pair."], "structure": {"cell": {"a": 5.195, "c": 11.231}, "sites": [["Ca", "2a", 0, 0, 0], ["Y", "2c", 0, 0.5, 0.25], ["Mo", "2b", 0, 0, 0.5], ["Mo", "2d", 0, 0.5, 0.75], ["O", "8g", 0.1589, 0.2414, 0.4148], ["O", "8g", 0.1729, 0.7568, 0.8311]], "relaxed_in": "r²SCAN+U (U = 2.7 eV on Mo)", "starting_structure": "a calculated one from the Alexandria database"}, "values": {"largest_longitudinal_e_C_per_m2": 0.09, "largest_longitudinal_d_pC_per_N": 7.3, "largest_shear_d_pC_per_N": 50.3, "size_of_hydrostatic_d_pC_per_N": 0.0, "largest_longitudinal_g_mV_m_per_N": 50.8, "largest_thickness_coupling_k2_percent": 0.0, "largest_shear_thickness_coupling_k2_percent": 1.6, "largest_clamped_film_e31f_C_per_m2": 0.62, "largest_harvesting_figure_GPa": 2.8, "e_C_per_m2": {"e14": -0.28, "e15": 0.03, "e31": -0.27, "e36": 0.47}, "d_pC_per_N": {"d14": -7.8, "d15": 0.7, "d31": -14.6, "d36": 41.0}, "elastic_constants_GPa": {"C11": 207, "C12": 107, "C13": 57.8, "C33": 159, "C44": 35.5, "C66": 31.9, "C16": 28.8}}, "ground_state": {"method": "r²SCAN+U", "program": "dft", "energy_above_hull_meV_per_atom": 28, "magnetic_order": "antiferromagnetic"}, "notes_on_the_results": {"notes": ["The longitudinal e is largest in size along (x, y, z) = (−0.15, 0.80, 0.58), at +0.09 C/m². Of that, +0.04 comes from the electrons with the atoms held, and +0.05 from the atoms' shifts, to which the vibration at 145 cm⁻¹ (47% Mo, 34% O and 10% Y, by kinetic energy) gives +0.04.", "A plate's most nearly longitudinal thickness vibration has a coupling k² of under 0.1%, however the plate is cut. A shear thickness vibration's k² is up to 1.6%, with the normal along (x, y, z) = (0.67, 0.74, 0.00). Its motion is along (x, y, z) = (0.00, 0.00, 1.00), with an e of 0.28 C/m² in size and a stiffness at zero field of 35.5 GPa. The static permittivity along that normal is 14.9.", "In a film that its substrate holds in the plane, the transverse coefficient e₃₁,f, which is the charge on its faces for a stretch in the plane, is up to 0.62 C/m² in size, with the film's normal along (x, y, z) = (0.06, 0.55, 0.83). With that normal, e₃₁,f is −0.62 C/m² for a stretch along (x, y, z) = (0.87, −0.44, 0.23), against +0.38 for one across that. Of the −0.62, +0.02 comes from the electrons with the atoms held, and −0.64 from the atoms' shifts, to which the vibration at 96 cm⁻¹ (71% Mo and 18% O, by kinetic energy) gives −0.71. The harvesting figure e₃₁,f²/ε is up to 2.8 GPa, with the normal along (x, y, z) = (0.06, 0.55, 0.83), where the film's relative permittivity is 15.1.", "In size, the largest longitudinal d is 7.3 pC/N, along (x, y, z) = (0.30, 0.76, 0.58). The largest voltage coefficient g of a plate with electrodes on its faces, which is d over the free crystal's permittivity, both along its normal, is 50.8 mV m/N, along (x, y, z) = (0.30, 0.78, 0.55). The largest shear coefficient of any cut is 50.3 pC/N in size, with the field along c, and the shear in the plane normal to the field. The crystal isn't polar, so an equal pressure on all sides gives no polarisation.", "For comparison, the crystal was relaxed again and calculated wholly in PBEsol, with a U of 4.38 eV on Mo. Its volume there is 3.3% smaller, and its space group is C2. Its gap on the k-mesh is then 1.02 eV. That gives a largest longitudinal e of 0.80 C/m² and d of 7.8 pC/N. That relaxation, and any run in PBEsol with phonons or Berry phases, count in this record's times, but not in its values."]}, "run_times": {"this_property": ["r²SCAN+U finite-difference Γ-point phonons with their ground state (24 atoms, 90 k-points, spin-polarised): 92 min on 16 vCPUs (Intel Xeon).", "r²SCAN+U single point with Berry-phase polarisation, 86 runs (24 atoms, spin-polarised): from 42 s to 4.0 min (both of those: 168 k-points) on 16 vCPUs, summing to 2.7 h.", "HSE06 single point (24 atoms, 30 k-points, spin-polarised): 5.5 min on 16 vCPUs (AMD EPYC).", "HSE06 DFPT permittivity and Born charges with their ground state (24 atoms, 30 k-points, further k-points of its own for the field's response, spin-polarised): 20 min on 32 vCPUs (Intel Xeon).", "PBEsol+U single point, 3 runs (24 atoms, spin-polarised): from 12 s (40 k-points) to 58 s (140 k-points) on 16 vCPUs (AMD EPYC), summing to 87 s.", "PBEsol+U single point, 2 runs (24 atoms, 24 k-points, spin-polarised, light settings): 18 to 21 s each on 4 vCPUs (AMD EPYC).", "PBEsol+U search for the lowest filling of the orbitals, 2 runs (24 atoms, 12 k-points, spin-polarised, light settings): 16 to 88 s each on 4 vCPUs (AMD EPYC).", "PBEsol+U relaxation, 2 runs (24 atoms, spin-polarised): 28 s (72 k-points, 2 steps) and 54 s (40 k-points, 14 steps) on 16 vCPUs (AMD EPYC).", "PBEsol+U single point with band energies, 3 runs (24 atoms, 140 k-points, spin-polarised): from 46 s (bands at 30 k-points) to 70 s (bands at 131 k-points) on 16 vCPUs (AMD EPYC), summing to 2.8 min.", "PBEsol+U DFPT Γ-point phonons, permittivity and Born charges with their ground state (24 atoms, 90 k-points, further k-points of its own for the field's response, spin-polarised): 19 min on 16 vCPUs (Intel Xeon).", "PBEsol+U single point with Berry-phase polarisation, 13 runs (24 atoms, 140 k-points, spin-polarised): 40 s to 1.8 min each on 16 vCPUs, summing to 16 min.", "Together these used 91 vCPU-hours."]}}